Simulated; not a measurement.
{"formula": "Na2CrO4", "space_group": "Cmcm", "property": "band gap", "method": {"name": "HSE06, without phonons or spin–orbit coupling, but for the values that name the coupling", "program": "dft", "known_error": "We have no test on chromates, and in our tests on 35 oxides of other early transition metals with wide gaps, HSE06 lay 1.0 eV above the measured edge of absorption on average."}, "notes": ["The chromate ion also absorbs light below this gap, by an excitation within the ion, so the gap is no edge of absorption.", "Coordinates of k are in the reciprocal axes of the conventional cell."], "values": {"band_gap_eV": 4.28, "gap_type": "direct", "valence_top_at": "zone-boundary point k = (0, 1, 0)", "conduction_bottom_at": "zone-boundary point k = (0, 1, 0)", "least_direct_gap_eV": 4.28, "band_gap_with_spin_orbit_eV": 4.28}, "structure": {"cell": {"a": 5.839, "b": 9.152, "c": 7.085}, "sites": [["Na", "4a", 0, 0, 0], ["Na", "4c", 0, 0.3139, 0.25], ["Cr", "4c", 0, 0.6458, 0.25], ["O", "8f", 0, 0.2506, 0.5629], ["O", "8g", 0.2297, 0.5405, 0.25]], "relaxed_in": "r²SCAN", "starting_structure": "a measured one from the Crystallography Open Database"}, "ground_state": {"method": "r²SCAN", "program": "dft", "energy_above_hull_meV_per_atom": 0, "band_gap_eV": 3.12, "magnetic_order": "none"}, "notes_on_the_results": {"notes": ["Spin–orbit coupling doesn't change the gap in r²SCAN on this structure, and so is taken not to change HSE06's."]}, "run_times": {"this_property": ["HSE06 single point with band energies (14 atoms, 36 k-points, bands at 5 k-points): 19 s on 16 vCPUs (AMD EPYC).", "r²SCAN+SOC single point with band energies (14 atoms, 48 k-points, with a search for the band edges over many further k-points): 9 s on 16 vCPUs (AMD EPYC).", "Together these used 7.5 vCPU-minutes.", "Of these, the runs added for a study of the band edges with spin–orbit coupling (methods run: r²SCAN+SOC) used 2.4 vCPU-minutes.", "A calculation may also rest on runs that weren't added for it."]}}